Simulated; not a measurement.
{"formula": "NbSbO4", "space_group": "Pnna", "property": "relaxed structure and ground state", "method": {"name": "BLYP", "program": "dft", "in_general": "The crystal is relaxed with density functional theory in a plane-wave PAW code, using BLYP, a GGA functional, with spin. DFT starts from a learned potential's guess (PET-MAD or PET-OMat) where that lies near the starting structure, and from the starting structure too where the guess goes far. A few collinear magnetic orders are tried wherever a moment survives, and the relaxation keeps the starting symmetry unless such an order lowers it. All this is at 0 K, for perfectly ordered crystals, without zero-point energy, spin–orbit coupling, a Hubbard U or long-range dispersion forces."}, "structure": {"cell": {"a": 5.754, "b": 12.125, "c": 5.133}, "sites": [["Nb", "4d", 0.1365, 0.25, 0.25], ["Sb", "4c", 0.25, 0, 0.683], ["O", "8e", 0.0801, 0.0948, 0.4102], ["O", "8e", 0.1575, 0.7026, 0.5043]], "relaxed_in": "BLYP", "starting_structure": "a measured one from the Crystallography Open Database", "before_relaxation": {"space_group": "Pna2_1", "cell": {"a": 5.557, "b": 4.932, "c": 11.795}, "sites": [["Nb", "4a", 0.1055, 0.0083, 0], ["Sb", "4a", 0.0255, 0.4484, 0.2516], ["O", "4a", 0.0818, 0.7112, 0.4418], ["O", "4a", 0.1303, 0.2233, 0.5443], ["O", "4a", 0.1529, 0.8324, 0.8397], ["O", "4a", 0.1779, 0.1655, 0.1505]]}}, "values": {"volume_Å3_per_atom": 14.92, "density_g_per_cm3": 5.17, "formation_energy_eV_per_atom": -2.213, "band_gap_eV": 2.61, "least_direct_gap_eV": 2.88, "magnetic_order": "none"}, "measured": ["The calculation began from the structure of COD 1530606 (Kristallografiya 26, 341, 1981)."], "notes_on_the_results": {"notes": ["Relaxed NbSbO₄: space group Pnna, 24 atoms in the primitive cell, 14.92 Å³ per atom, 5.17 g/cm³", "The crystal began in space group Pna2_1 with 24 atoms in the primitive cell, and ended within 0.03 Å of this higher symmetry.", "Neighbours: Nb has 6 O (2 at 1.85, 2 at 2.08 and 2 at 2.19 Å, the nearest two 101° apart) [NbO₆ octahedron, uneven bonds, angles 79 to 101°]. Sb has 4 O (2 at 2.06 and 2 at 2.27 Å) [SbO₄, all to one side, with angles of 75, 88, 94 and 156°]. O1 has 2 Sb at 2.06 and 2.27 Å and 1 Nb at 2.08 Å. O2 has 2 Nb at 1.85 and 2.19 Å (145° apart). The shortest Sb–Sb distance is 3.44 Å, Nb–Sb 3.78 Å and Nb–Nb 3.86 Å.", "Formation energy: −2.213 eV per atom, from bcc Nb (space group Im-3m), rhombohedral Sb (space group R-3m) and O₂ molecules.", "Magnetism: no moments survive from a start with parallel spins.", "Band gap (BLYP): 2.61 eV, indirect, from a point near k = (0, 0, 0.19) to a point near k = (0.5, 0.17, 0.5). The least direct gap is 2.88 eV, at a point near k = (0, 0, 0.18). Here k is in the reciprocal axes of the conventional cell."]}, "run_times": {"this_calculation": ["BLYP single point (24 atoms, 36 k-points, spin-polarised): 27 s on 4 vCPUs (AMD EPYC).", "BLYP relaxation, 2 runs (24 atoms): 34 s (24 k-points, 6 steps) and 39 s (36 k-points, 9 steps) on 4 vCPUs (AMD EPYC).", "BLYP relaxation (24 atoms, 120 k-points, 2 steps): 29 s on 16 vCPUs (Intel Xeon).", "BLYP single point with band energies (24 atoms, 24 k-points, bands at 58 k-points): 20 s on 16 vCPUs (Intel Xeon).", "BLYP single point with band energies (24 atoms, 24 k-points, bands at 27 k-points): 28 s on 4 vCPUs (AMD EPYC).", "Together these used 22 vCPU-minutes."]}}